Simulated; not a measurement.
{"formula": "IrSnBi", "space_group": "F-43m", "property": "orbital make-up of the electronic states", "method": {"name": "r²SCAN, with Löwdin's projections of the states", "program": "our DFT code", "known_error": "In our tests on 61 crystals, our DFT code and VASP agreed within 0.05 eV on a centre and 1 point on a share nine times in ten, but another choice of orbitals often changes a share by 10 to 60% of itself, and typically moves a centre by 0.1 eV, or by 0.3 for an early metal's d and 0.7 for a metal's p."}, "notes": ["Our DFT code projects the states on free atoms' orbitals, made orthogonal by Löwdin's method, and our own script averages over energy, so counts and shares are approximate.", "A shell's centre is the mean energy of the middle 80% of its filled states, over all its element's atoms, and its marks are the means around their 10% and 90% points. Its count includes its share of the bonds, so a formally empty shell has one too.", "Energies are from the Fermi level, and states are counted down to −12 eV, or −17 for Sn 5s, Sn 5p, Bi 6s and Bi 6p. A shell may have gaps between its marks, so its centre is a mean and needn't be a level. Weight in a distant band can pull a mark far out, and the centre too.", "Densities of states are of both spins, and are converged to about 5%, except beside narrow peaks and in dips. Those at the Fermi level are averaged over about 0.1 eV, so beside a steep edge they take in its tail.", "The rest of the states lies in shells that aren't named, such as most elements' outer s, or in no orbital, as between the atoms. Most metals' empty p shells aren't projected on, so their neighbours' counts and shares take in part of that weight.", "These states are calculated without spin–orbit coupling, which would split Bi 6p, Ir 5d and Sn 5p."], "structure": {"cell": {"a": 6.539}, "sites": [["Ir", "4a", 0, 0, 0], ["Sn", "4c", 0.25, 0.25, 0.25], ["Bi", "4d", 0.75, 0.75, 0.75]], "relaxed_in": "r²SCAN", "starting_structure": "a calculated one from the Alexandria database"}, "values": {"filled_shells": {"Ir 5d": {"electrons_per_atom": 8.2, "centre_eV": -2.81, "lower_mark_eV": -4.9, "upper_mark_eV": -1.4}, "Sn 5s": {"electrons_per_atom": 1.5, "centre_eV": -7.6, "lower_mark_eV": -9.9, "upper_mark_eV": -2.5}, "Sn 5p": {"electrons_per_atom": 2.5, "centre_eV": -3.72, "lower_mark_eV": -9.1, "upper_mark_eV": -0.8}, "Bi 6s": {"electrons_per_atom": 1.7, "centre_eV": -11.45, "lower_mark_eV": -12.8, "upper_mark_eV": -4.7}, "Bi 6p": {"electrons_per_atom": 3.0, "centre_eV": -4.1, "lower_mark_eV": -7.9, "upper_mark_eV": -0.9}}, "states_at_the_fermi_level_per_eV_per_atom": 0.58, "mean_states_per_eV_per_atom_in_ranges_from_the_fermi_level": {"−1.5 to 0 eV": 0.53, "−0.3 to 0 eV": 0.43, "0 to 0.3 eV": 0.63, "0 to 1.5 eV": 0.43}, "shares_at_the_fermi_level_percent": {"Sn 5p": 27, "Ir 5d": 27, "Bi 6p": 25, "Sn 5s": 9, "Bi 6s": 6, "the rest": 6}, "states_at_the_fermi_level_per_eV_per_atom_of_its_element": {"Ir 5d": 0.47, "Sn 5s": 0.16, "Sn 5p": 0.47, "Bi 6s": 0.11, "Bi 6p": 0.44}}, "ground_state": {"method": "r²SCAN", "program": "our DFT code", "energy_above_hull_meV_per_atom": 131, "magnetic_order": "none"}, "notes_on_the_results": {"notes": ["Within 1.5 eV of the Fermi level the density of states, per eV and atom and averaged over about 0.1 eV, is highest (1.05) at −1.35 eV. Within 1.5 eV of the Fermi level it is lowest (0.18) at the upper end of that range.", "The remaining notes are on the crystal's structure and ground state.", "Spin–orbit coupling takes the ground state's density of states at the Fermi level from 0.58 to 0.44 per eV per atom."]}, "run_times": {"this_property": ["Our DFT code, r²SCAN single point with density of states (3 atoms, 10×10×10 k-mesh, 17×17×17 k-mesh for the density of states): 36 s on 4 vCPUs (Intel Xeon)."]}}